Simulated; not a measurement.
{"formula": "Ti6Pt7Al16", "space_group": "Fm-3m", "property": "relaxed structure and formation energy", "method": {"name": "r²SCAN", "program": "dft", "known_error": "On alloys and other crystals with few anions or none in our tests, it missed measured formation enthalpies by 0.05 eV per atom and volumes by 1.5% on average. Its competing phases and elements may have used one too. Put on one zero, their energies agreed within 0.13 meV per atom in nine of ten, but about one magnetic run in fifty ended in another state."}, "notes": ["A learned potential took the relaxation's first steps, and DFT finished it. No distortion of lower symmetry was looked for, except any that an order of spins or orbitals brings, so the crystal may be unstable against one.", "The values with spin–orbit coupling rest on a further run, with no atom moved. All the others leave it out.", "The hull is built from a list of measured and predicted phases of these elements, in the same method. Most of those were relaxed by a learned potential and then loosely by DFT, which in a few left the potential's cell as it was.", "In our tests the cohesive energies of 22 transition metals missed by 0.4 eV per atom on average, and a compound carries its elements' errors in proportion.", "The states at the Fermi level are averaged over about 0.1 eV.", "A label such as Pt1 counts that element's sites, in the structure's order.", "The formation energy is relative to ω-Ti (lower in r²SCAN than its usual form), fcc Pt and fcc Al.", "Our list of phases has no other structure of this formula, so none was compared."], "structure": {"cell": {"a": 12.159}, "sites": [["Ti", "24e", 0.3269, 0, 0], ["Pt", "4a", 0, 0, 0], ["Pt", "24d", 0, 0.25, 0.25], ["Al", "32f", 0.1201, 0.1201, 0.1201], ["Al", "32f", 0.3389, 0.3389, 0.3389]], "relaxed_in": "r²SCAN", "before_relaxation": {"source": "a calculated one from the Materials Project", "space_group": "Fm-3m", "cell": {"a": 12.153}, "sites": [["Ti", "24e", 0.3268, 0, 0], ["Pt", "4a", 0, 0, 0], ["Pt", "24d", 0, 0.25, 0.25], ["Al", "32f", 0.1201, 0.1201, 0.1201], ["Al", "32f", 0.3388, 0.3388, 0.3388]]}}, "values": {"formation_energy_eV_per_atom": -0.879, "energy_above_hull_meV_per_atom": 0, "cohesive_energy_eV_per_atom": 5.2, "band_gap_eV": 0.0, "states_at_fermi_level_per_eV_per_atom": 0.32, "unenhanced_sommerfeld_coefficient_mJ_per_K2_per_mol_of_atoms": 0.76, "density_g_per_cm3": 7.7, "volume_Å3_per_atom": 15.5, "magnetic_order": "none", "formation_energy_with_spin_orbit_eV_per_atom": -0.877, "band_gap_with_spin_orbit_eV": 0.0, "states_at_fermi_level_with_spin_orbit_per_eV_per_atom": 0.27, "dimensions_of_bonding": 3, "is_polar": false, "nearest_neighbours_Å": {"Pt–Al": 2.48, "Ti–Al": 2.77}, "neighbours": {"Ti": "8 Al (4 at 2.77 and 4 at 3.25 Å), 4 Ti at 2.98 Å and 4 Pt at 3.18 Å", "Pt1": "8 Al at 2.53 Å [cube]", "Pt2": "8 Al (4 at 2.48 and 4 at 2.67 Å) and 4 Ti at 3.18 Å [icosahedron]", "Al1": "4 Pt (1 at 2.53 and 3 at 2.67 Å), 6 Al (3 at 2.75 and 3 at 2.92 Å) and 3 Ti at 3.25 Å", "Al2": "3 Pt at 2.48 Å, 6 Al (3 at 2.75 and 3 at 3.06 Å) and 3 Ti at 2.77 Å [icosahedron]"}, "lowest_mixture_of_other_formulas": [{"formula": "TiPt2Al4", "space_group": "R-3m", "share_of_atoms": 0.528, "formation_energy_eV_per_atom": -0.933, "structure_is_by_analogy": true}, {"formula": "Ti8Pt7Al15", "space_group": "Imm2", "share_of_atoms": 0.388, "formation_energy_eV_per_atom": -0.88, "structure_is_by_analogy": true}, {"formula": "TiAl2", "space_group": "I4_1/amd", "share_of_atoms": 0.084, "formation_energy_eV_per_atom": -0.471, "structure_is_from": "the Materials Project"}], "energy_above_that_mixture_meV_per_atom": -5}, "notes_on_the_results": {"notes": ["The relaxed crystal is itself among the listed phases, one from the Materials Project, and the Materials Project or the COD lists a sample in its space group.", "No lower state came from starting with parallel or opposed spins."]}, "run_times": {"relaxation_and_ground_state": ["The learned potential PET-MAD, first guess at the structure, which DFT may not use (29 atoms): 11 s on 4 vCPUs (AMD EPYC).", "r²SCAN single point, 5 runs (29 atoms): from 11 s (4×4×4 k-mesh, light settings) to 20 s (4×4×4 k-mesh, spin-polarised, light settings) on 4 vCPUs, summing to 82 s.", "r²SCAN single point, 6 runs: from 8 s (29 atoms, 6×6×6 k-mesh) to 42 s (58 atoms, 32 k-points, spin-polarised, light settings) on 16 vCPUs (AMD EPYC), summing to 2.1 min.", "r²SCAN relaxation (29 atoms, 5×5×5 k-mesh, 4 steps): 7 s on 16 vCPUs (AMD EPYC).", "r²SCAN single point with band energies (29 atoms, 5×5×5 k-mesh, bands at 29 k-points): 11 s on 16 vCPUs (AMD EPYC).", "r²SCAN single point with density of states (29 atoms, 4×4×4 k-mesh, 8×8×8 k-mesh for the density of states): 8 s on 16 vCPUs (AMD EPYC).", "r²SCAN+SOC single point with density of states (29 atoms, 4×4×4 k-mesh, 8×8×8 k-mesh for the density of states): 29 s on 16 vCPUs (AMD EPYC).", "Together these used 54 vCPU-minutes."]}}